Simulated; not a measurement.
{"material": "amorphous SiO₂/largely crystalline HfO₂ with an oxide layer of B, at 3.6×10¹⁴ cations/cm²", "family": "thinner and thicker dipole layers between amorphous silica and largely crystalline hafnia", "design": {"dopant": "B", "codopant": null, "share": 50, "cations": 4}, "added_cations_1e14_per_cm2": {"B": 3.63}, "method": "Learned potentials made this structure. NEP89 quenched the two films, and PET-MAD relaxed them, and then, with every mass set to 25 u, melted the middle of the stack at 5000 K, held it at 3200 K for 4.5 ps, cooled it to 1400 K in 9 ps and then to 100 K, and relaxed it. r²SCAN at 500 eV (PAW, Γ point, dipole correction) then relaxed it for up to 12 steps, towards 0.12 eV/Å. Atoms tagged 0 stayed where the potentials put them, and those tagged 2 moved as one body. The undoped stacks' and crystalline oxides' values were calculated beforehand in the DFT code, with the same PAW files. A threshold shift is the vacuum step of a blank, which is the same stack with a layer of HfO₂, less this stack's. The blank's layer has as many cations as this one. What HSE06 adds to the blank is taken from a blank with eight. No cell was tested for whether bonds still join the silica to the hafnia.", "check_against_measurements": "At this dose the method failed its check. With La, Al and Y, mean shifts from the blank were 0.165 V off, where predicting no shift gives 0.166, though the three came out in the measured order. From the stack with no layer, which wasn't the check's zero, they were 0.05 V off. The measured values were interpolated or scaled from other doses, and the other elements and quantities are unchecked at this one. No measured shift was compared for B.", "limits": "There is no silicon channel, gate metal or fixed charge, and the layer was put at the interface by hand. The potentials have no explicit long-range electrostatics. PET-MAD's energies favour large dipoles more than r²SCAN's do, so it probably exaggerates differences between layers. The slab's free faces can set its gap. The melt's height is fixed by an assumed volume for each oxide, which the added thickness mostly repeats.", "note": "This is one small glass. Its step scatters from glass to glass by 0.6 to 1.2 V, depending on the layer, so only the mean of many is a prediction. A state's shares are as the DFT code divides it among the atoms, and another division would give other shares.", "zero_of_the_shifts": "The blank only adds HfO₂ to HfO₂, which should shift nothing, yet its vacuum step lies 0.21 ± 0.05 V from that of the stack with no layer, for an unknown cause. So the zero of these shifts is unsure by about that much, and those from the blank were mostly more negative than the measured ones. This layer's mean shift is negative from the blank and positive from the stack with no layer, so the calculation doesn't show which way it moves a threshold.", "threshold_shift_of_all_cells_V": {"mean": -0.098, "standard_error": 0.08, "cells": 127, "mean_from_the_stack_with_no_layer": 0.111}, "r2SCAN": {"vacuum_step_hafnia_less_silica_eV": 0.493, "slab_gap_eV": 3.358, "highest_filled_state_shares": {"O": 0.95, "Si": 0.0, "Hf": 0.04, "B": 0.01}, "lowest_empty_state_shares": {"O": 0.64, "Si": 0.36, "Hf": 0.0, "B": 0.0}, "threshold_shift_V": -1.178, "largest_force_left_eV_per_angstrom": 0.117, "dopants": {"B": {"effective_coordination_number": 2.91, "oxygen_bond_angstrom": 1.372, "share_of_its_oxygens_on_Si": 0.27, "share_of_its_oxygens_on_Hf": 0.64}}, "Si_O_Si_bridges": 45, "oxygens_on_one_Si": 5, "O_O_bonds": 0}, "structure_from_the_learned_potentials": {"cell_angstrom": [10.5, 10.5, 28.0], "elements": "O O O Si O Si Si Si O O O O O O Si O Si Si O O O O O O Si O Si O O Si Si Si O Si O O O Si Si O O O O O O O O Si O O O Si O Si O O O O O O Si O Si O Si O Si O Si O Si O O O O O O O Hf O O O O O O Hf Hf Hf O Hf O Hf O O Hf O O O O O O O O O O Hf O O Hf O O O O Hf O Hf Hf O O O O Hf O Hf O O Hf O O O Hf Hf O O Hf Hf Hf Hf O Hf Hf O O Hf O B O B O B O O O B", "tags": "1010001111111110011110001100010101011111001110111010111000000010011100001121121121221222111112221212112112221122111122222121122111112122222122211111111111", "positions_angstrom": [[5.38, 7.815, 11.539], [4.009, 0.845, 5.945], [1.26, 1.653, 12.171], [4.506, 9.771, 6.06], [3.148, 3.468, 6.412], [2.521, 4.906, 7.008], [3.01, 5.018, 9.957], [9.345, 2.904, 9.423], [5.594, 2.523, 10.754], [9.497, 5.542, 10.972], [7.029, 1.809, 12.902], [9.787, 8.973, 12.538], [1.568, 5.396, 10.53], [8.01, 7.036, 12.346], [4.394, 0.038, 13.872], [4.399, 2.02, 8.305], [7.486, 9.611, 6.251], [4.25, 2.133, 9.925], [0.423, 0.635, 14.504], [1.869, 4.277, 14.335], [7.264, 9.539, 12.071], [7.993, 0.663, 6.11], [10.472, 0.589, 6.494], [8.596, 8.468, 5.837], [5.756, 9.396, 11.502], [6.892, 5.809, 10.359], [9.773, 7.464, 6.392], [3.448, 8.718, 5.348], [9.188, 4.302, 8.522], [1.569, 0.567, 13.415], [3.411, 1.947, 7.007], [7.968, 5.618, 11.548], [0.634, 7.739, 5.503], [1.743, 2.097, 10.729], [2.069, 1.305, 7.665], [1.735, 9.574, 12.688], [0.886, 6.891, 12.571], [8.457, 8.504, 11.781], [0.449, 5.558, 11.73], [8.29, 2.72, 10.628], [2.666, 6.396, 6.3], [0.243, 10.16, 8.89], [8.81, 8.553, 10.158], [3.034, 3.369, 10.35], [0.241, 4.33, 12.733], [9.349, 5.873, 6.32], [5.738, 9.896, 9.949], [0.761, 8.45, 12.093], [0.841, 8.266, 10.457], [8.902, 1.745, 8.388], [4.761, 10.334, 12.296], [9.834, 4.478, 7.033], [4.263, 5.699, 10.665], [7.032, 2.816, 11.675], [0.441, 2.635, 9.899], [1.863, 9.152, 7.188], [10.144, 7.732, 7.969], [6.03, 9.548, 5.478], [9.42, 3.087, 6.228], [0.948, 4.583, 7.182], [9.185, 1.55, 6.788], [3.348, 5.159, 8.366], [5.536, 6.67, 10.41], [7.209, 9.273, 7.814], [2.166, 7.961, 6.074], [3.013, 1.1, 10.326], [10.227, 8.659, 9.331], [7.304, 4.321, 12.296], [1.078, 0.036, 7.55], [4.611, 9.432, 7.657], [5.838, 8.989, 8.612], [5.655, 7.423, 9.0], [5.894, 2.554, 17.114], [3.768, 4.86, 15.617], [1.8, 4.291, 22.599], [8.092, 0.916, 14.879], [8.517, 9.807, 17.255], [4.239, 0.782, 22.649], [9.719, 0.727, 16.161], [8.445, 4.464, 18.287], [1.835, 2.544, 20.643], [6.209, 0.776, 18.962], [1.799, 0.791, 22.596], [7.052, 7.786, 22.6], [0.714, 0.812, 19.044], [5.677, 4.285, 21.126], [0.428, 4.288, 21.124], [8.345, 6.034, 22.224], [0.61, 4.129, 18.949], [7.295, 2.726, 18.504], [3.066, 0.973, 13.921], [1.78, 5.949, 18.344], [5.906, 7.69, 18.973], [4.242, 4.284, 22.65], [5.676, 0.783, 21.127], [9.49, 0.787, 22.652], [3.178, 9.921, 16.956], [1.837, 9.536, 20.642], [0.443, 9.56, 16.914], [9.492, 4.286, 22.649], [3.279, 0.862, 18.989], [0.81, 7.907, 18.943], [9.808, 2.539, 20.834], [5.878, 7.378, 15.35], [10.453, 6.146, 17.277], [8.343, 9.534, 22.225], [9.813, 9.539, 20.836], [4.56, 2.534, 20.836], [7.049, 9.349, 18.526], [3.209, 4.403, 18.712], [7.087, 6.036, 20.64], [9.811, 6.036, 20.83], [4.022, 9.118, 14.509], [4.597, 4.155, 17.286], [8.49, 7.784, 19.004], [10.084, 3.974, 17.028], [8.342, 2.536, 22.227], [4.562, 9.533, 20.834], [7.088, 9.53, 20.643], [7.051, 4.288, 22.596], [1.801, 7.785, 22.593], [4.595, 0.85, 17.504], [1.838, 6.033, 20.637], [9.722, 8.002, 17.471], [1.676, 4.581, 16.674], [4.562, 6.034, 20.834], [0.426, 0.79, 21.126], [3.433, 2.44, 16.989], [5.649, 9.571, 17.084], [5.977, 4.334, 19.029], [1.815, 9.764, 18.459], [1.979, 2.534, 18.457], [9.493, 7.784, 22.646], [8.738, 2.216, 17.242], [0.429, 7.785, 21.121], [5.68, 7.783, 21.127], [3.093, 6.033, 22.222], [3.092, 2.535, 22.225], [4.242, 7.783, 22.65], [7.261, 6.086, 18.571], [3.093, 9.532, 22.224], [7.085, 2.534, 20.644], [7.049, 0.785, 22.596], [4.306, 8.289, 16.26], [7.901, 7.012, 16.653], [6.996, 1.146, 14.162], [10.039, 4.114, 15.011], [0.517, 4.222, 14.097], [3.062, 7.155, 17.405], [6.657, 6.664, 16.139], [5.69, 0.755, 14.577], [6.125, 5.59, 16.868], [0.644, 2.191, 16.909], [2.455, 4.559, 15.536]]}, "structure_after_r2SCAN": {"cell_angstrom": [10.5, 10.5, 28.0], "elements": "O O O Si O Si Si Si O O O O O O Si O Si Si O O O O O O Si O Si O O Si Si Si O Si O O O Si Si O O O O O O O O Si O O O Si O Si O O O O O O Si O Si O Si O Si O Si O Si O O O O O O O Hf O O O O O O Hf Hf Hf O Hf O Hf O O Hf O O O O O O O O O O Hf O O Hf O O O O Hf O Hf Hf O O O O Hf O Hf O O Hf O O O Hf Hf O O Hf Hf Hf Hf O Hf Hf O O Hf O B O B O B O O O B", "tags": "1010001111111110011110001100010101011111001110111010111000000010011100001121121121221222111112221212112112221122111122222121122111112122222122211111111111", "positions_angstrom": [[5.415, 7.883, 11.536], [4.009, 0.845, 5.945], [1.345, 1.615, 12.108], [4.506, 9.771, 6.06], [3.148, 3.468, 6.412], [2.521, 4.906, 7.008], [3.045, 5.049, 9.949], [9.37, 2.903, 9.42], [5.64, 2.566, 10.732], [9.542, 5.489, 11.024], [7.104, 1.816, 12.882], [9.913, 8.982, 12.487], [1.578, 5.482, 10.373], [8.108, 7.05, 12.384], [4.579, 0.093, 13.827], [4.399, 2.02, 8.305], [7.486, 9.611, 6.251], [4.297, 2.152, 9.926], [0.567, 0.592, 14.339], [2.335, 4.274, 14.101], [7.366, 9.55, 12.049], [7.993, 0.663, 6.11], [10.472, 0.589, 6.494], [8.596, 8.468, 5.837], [5.855, 9.45, 11.49], [6.939, 5.879, 10.405], [9.773, 7.464, 6.392], [3.448, 8.718, 5.348], [9.188, 4.302, 8.522], [1.741, 0.525, 13.299], [3.411, 1.947, 7.007], [8.015, 5.64, 11.589], [0.634, 7.739, 5.503], [1.789, 2.128, 10.689], [2.069, 1.305, 7.665], [1.901, 9.529, 12.584], [0.962, 6.877, 12.508], [8.55, 8.505, 11.796], [0.549, 5.55, 11.653], [8.33, 2.738, 10.627], [2.666, 6.396, 6.3], [0.243, 10.16, 8.89], [8.862, 8.514, 10.164], [3.063, 3.399, 10.342], [0.644, 4.247, 12.552], [9.349, 5.873, 6.32], [5.802, 9.916, 9.927], [0.872, 8.435, 12.03], [0.92, 8.254, 10.392], [8.902, 1.745, 8.388], [4.948, 10.509, 12.237], [9.834, 4.478, 7.033], [4.293, 5.727, 10.662], [7.079, 2.837, 11.68], [0.476, 2.635, 9.855], [1.863, 9.152, 7.188], [10.144, 7.732, 7.969], [6.03, 9.548, 5.478], [9.42, 3.087, 6.228], [0.948, 4.583, 7.182], [9.185, 1.55, 6.788], [3.348, 5.159, 8.366], [5.564, 6.71, 10.437], [7.209, 9.273, 7.814], [2.166, 7.961, 6.074], [3.062, 1.125, 10.299], [10.257, 8.649, 9.328], [7.342, 4.337, 12.301], [1.078, 0.036, 7.55], [4.611, 9.432, 7.657], [5.838, 8.989, 8.612], [5.655, 7.423, 9.0], [6.438, 2.697, 16.877], [4.282, 4.9, 15.31], [2.394, 4.401, 22.382], [8.263, 1.044, 14.872], [9.044, 9.902, 17.078], [4.833, 0.892, 22.432], [10.127, 0.832, 16.074], [8.984, 4.588, 18.099], [2.429, 2.654, 20.425], [6.757, 0.899, 18.716], [2.393, 0.9, 22.378], [7.646, 7.895, 22.383], [1.271, 0.917, 18.826], [6.27, 4.395, 20.909], [1.022, 4.397, 20.906], [8.939, 6.144, 22.006], [1.189, 4.234, 18.722], [7.793, 2.862, 18.31], [3.202, 0.947, 13.858], [2.339, 6.041, 18.145], [6.456, 7.79, 18.754], [4.836, 4.394, 22.433], [6.27, 0.893, 20.91], [10.083, 0.896, 22.434], [3.739, 9.972, 16.728], [2.431, 9.645, 20.424], [0.972, 9.692, 16.739], [10.086, 4.396, 22.432], [3.845, 0.964, 18.707], [1.402, 8.006, 18.716], [10.402, 2.648, 20.616], [6.457, 7.523, 15.08], [10.994, 6.247, 17.088], [8.937, 9.643, 22.008], [10.407, 9.649, 20.619], [5.154, 2.643, 20.619], [7.576, 9.453, 18.332], [3.761, 4.495, 18.46], [7.68, 6.146, 20.423], [10.405, 6.146, 20.613], [4.36, 9.089, 14.31], [5.129, 4.284, 17.023], [9.042, 7.887, 18.786], [10.616, 4.092, 16.861], [8.936, 2.645, 22.009], [5.155, 9.642, 20.616], [7.682, 9.64, 20.425], [7.645, 4.398, 22.379], [2.395, 7.894, 22.376], [5.167, 0.958, 17.214], [2.431, 6.142, 20.42], [10.285, 8.095, 17.275], [2.201, 4.712, 16.424], [5.156, 6.143, 20.616], [1.019, 0.899, 20.909], [3.973, 2.55, 16.738], [6.197, 9.64, 16.881], [6.511, 4.465, 18.792], [2.376, 9.879, 18.242], [2.544, 2.623, 18.222], [10.087, 7.894, 22.429], [9.257, 2.36, 17.09], [1.022, 7.895, 20.904], [6.274, 7.893, 20.909], [3.686, 6.143, 22.005], [3.685, 2.645, 22.008], [4.835, 7.893, 22.433], [7.803, 6.202, 18.347], [3.687, 9.642, 22.007], [7.679, 2.644, 20.426], [7.642, 0.894, 22.379], [4.86, 8.342, 16.069], [8.462, 7.134, 16.422], [7.16, 1.229, 14.186], [10.508, 4.193, 14.841], [0.978, 4.218, 13.922], [3.688, 7.156, 17.194], [7.216, 6.809, 15.897], [5.816, 0.851, 14.628], [6.657, 5.737, 16.622], [1.16, 2.29, 16.701], [2.96, 4.619, 15.283]]}, "run_times": ["melt and quench of 2 cells with the learned potential PET-MAD, 64 runs (154 atoms): 2,157 to 5,452 s each on 4 vCPUs (AMD EPYC, Intel Xeon).", "r²SCAN relaxation, 128 runs (154 atoms): 102 to 802 s each on 16 vCPUs (AMD EPYC, Intel Xeon).", "HSE06 single point, 4 runs (154 atoms): 323 to 417 s each on 16 vCPUs (AMD EPYC)."]}